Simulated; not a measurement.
{"title": "Diffusion of Na through Re, by vacancies", "series": ["Guests in Re, on the host's site", "Na in elemental metals, on the host's site"], "method": "Plane-wave PAW DFT in our DFT code, in a neutral periodic cell of the ideal crystal, of fixed size, at 0 K, with no zero-point energy or spin–orbit coupling. The learned potential PET-OMat-S 1.0 proposed starting structures, and gives none of the values. r²SCAN relaxed them with quicker settings: a 2×2×2 k-mesh, a smearing of 0.2 eV, coarser grids, larger cores for a host's late metals, and plane waves that fade out around 390 eV. r²SCAN's energies are single points at those structures, on a 6×6×5 mesh (interpolated from a coarser one) with that cutoff at 450 eV and a search for lower electronic and magnetic states, and are extrapolated from a smearing of 0.1 eV to none. PBEsol, RPBE and optB86b-vdW gave single points on the coarse mesh, with spin only where r²SCAN has moments and with those structures stretched to each one's own lattice, and take r²SCAN's correction for the mesh.", "search": "The potential found 7 forms and tried 45 paths between them. r²SCAN then made 8 relaxations, screened the saddles that could matter by single points, and made 8 climbing-image elastic bands, from bent starts. No saddle's vibrations were calculated. The search allows one vacancy, within 5.0 Å of the guest, and at most one host atom on a wrong site, so it leaves out clusters of vacancies. This is diffusion through the perfect lattice, while in a real film grain boundaries are often much faster.", "definitions": "The migration barrier is the highest saddle of the lowest path found on which the guest can travel without end, over the defect's lowest form. The pair has to travel as a whole, so the vacancy must also get round the guest, or leave it and come back. A binding energy is positive where the two attract. The activation energies are the highest saddle over the lone guest on its site, with and without the cost of making the vacancy, and hold at low temperature while few guests are paired. But where a vacancy costs less than the binding energy, most guests on these sites are paired in equilibrium, so the one with equilibrium vacancies counts from the pair, and equals the migration barrier. Clusters aren't allowed for. A guest that prefers another sort of site has to pay that difference too. A removed host atom joins the host. A relaxation volume is by how much the defect would swell the crystal at a fixed shape (which the bulk modulus also assumes), and directions are on the conventional cell's three axes.", "known_errors": "Against measurements, the main method's activation energies were 7% off on average (0.23 eV, and at worst 32% too low, for Pt in Pt) for self-diffusion in 9 metals, and 6% off on average (0.22 eV, and at worst 17% too high, for Al in Zr) for 14 solutes in Ni, W, Ti and Zr. Differences between guests in one host were off by 0.28 eV, which is 74% of their mean size, and 10 of the 11 over 0.3 eV had the right sign. That misses our mark for the differences. The barrier wasn't checked apart from the other terms. In tests, a final mesh 1.6 times as dense moved 9 barriers by 0.01 eV on average (0.4% of their size, and 0.03 eV at most), and 21 vacancies' formation energies by 0.03 eV on average (1.4% of their size, and 0.13 eV at most). Cells of twice the size moved 14 barriers by 0.09 eV on average (3.0% of their size, and 0.39 eV at most), and 12 vacancies' formation energies by 0.07 eV on average (2.3% of their size, and 0.29 eV at most). VASP in our DFT code's place moved 7 barriers by 0.01 eV on average (0.3% of their size, and 0.02 eV at most), and 4 vacancies' formation energies by 0.01 eV on average (0.3% of their size, and 0.02 eV at most). The search can miss a lower path or form. Of 53 routes that a test searched again, twice as hard and with other potentials, 4 ended with a saddle or a resting form over 0.1 eV lower, and 2 with one that much higher, by up to 23% of the barrier. Binding energies are less sure in proportion. The denser mesh moved 7 of them by 0.03 eV on average (9% of their size, and 0.06 eV at most), and the larger cells moved 10 by 0.04 eV (10%, and 0.14 eV at most).", "host": {"name": "Re", "structure": "hexagonal close-packed", "space_group": "P6_3/mmc (194)", "r²SCAN lattice constants, Å": [2.759, 2.759, 4.46], "r²SCAN bulk modulus, GPa": 387, "supercell": "96 sites, at least 11.04 Å from their images"}, "values": {"migration barrier, eV": {"r²SCAN": 1.6, "PBEsol": 1.68, "RPBE": 1.54, "optB86b-vdW": 1.62}, "vacancy's formation energy, eV": {"r²SCAN": 3.25, "PBEsol": 3.49, "RPBE": 3.13, "optB86b-vdW": 3.33}, "activation energy with equilibrium vacancies, eV": {"r²SCAN": 4.39, "PBEsol": 4.69, "RPBE": 4.18, "optB86b-vdW": 4.51}, "binding energy of the lowest pair, eV": {"r²SCAN": 0.46, "PBEsol": 0.49, "RPBE": 0.49, "optB86b-vdW": 0.44}, "activation energy at a fixed concentration of vacancies, eV": {"r²SCAN": 1.13, "PBEsol": 1.19, "RPBE": 1.05, "optB86b-vdW": 1.18}, "r²SCAN binding energy of a pair 4.77 Å apart, partly with the quicker settings, eV": 0.2, "the path's highest hop that moves the guest": {"in which": "the guest moves 2.01 Å", "its top over the lowest pair, eV": {"r²SCAN": 0.29, "PBEsol": 0.34, "RPBE": 0.3, "optB86b-vdW": 0.34}}, "directions": "That barrier is for travel within the (0 0 1) plane or any equivalent. A vacancy that goes further than 5.0 Å from the guest wasn't tried, and might open more directions at that barrier.", "migration barrier in all three dimensions (an upper bound), eV": {"r²SCAN": 1.75, "PBEsol": 1.89, "RPBE": 1.71, "optB86b-vdW": 1.81}, "agreement": "r²SCAN, PBEsol, RPBE and optB86b-vdW put the migration barrier from 1.54 to 1.68 eV, a spread of 9% of r²SCAN's value."}, "rates": {"about": "Each is log₁₀ of a rate in s⁻¹, as ν exp(−E/kT) with that functional's energy. ν is 2.5 THz, the frequency in a sine-shaped well of the limiting hop's r²SCAN height, length and mass. That leaves out the entropy and the number of equivalent hops, which can add two or more decades, and an error of 0.1 eV is 0.75 decades at 400 °C.", "one pair's passages over the highest saddle": {"100 °C": {"r²SCAN": -9.1, "PBEsol": -10.3, "RPBE": -8.4, "optB86b-vdW": -9.5}, "400 °C": {"r²SCAN": 0.5, "PBEsol": -0.2, "RPBE": 0.9, "optB86b-vdW": 0.3}, "800 °C": {"r²SCAN": 4.9, "PBEsol": 4.5, "RPBE": 5.2, "optB86b-vdW": 4.8}}, "one guest atom's, with equilibrium vacancies": {"100 °C": {"r²SCAN": -46.8, "PBEsol": -50.9, "RPBE": -44.0, "optB86b-vdW": -48.6}, "400 °C": {"r²SCAN": -20.4, "PBEsol": -22.7, "RPBE": -18.9, "optB86b-vdW": -21.4}, "800 °C": {"r²SCAN": -8.2, "PBEsol": -9.6, "RPBE": -7.2, "optB86b-vdW": -8.8}}}, "the lowest form, in r²SCAN": {"form": "The guest is on a site of Re, 0.37 Å from its centre. Empty site: Re (2.4 Å from the guest).", "guest's nearest atoms' distances, Å": {"Re": [2.71, 2.71, 2.72, 2.72, 2.81, 2.81, 2.91, 2.95, 2.95, 3.02, 3.02]}, "guest's Bader charge, e": 0.73, "guest's Bader volume, Å³": 6.6, "guest's moment, μB": 0.0, "relaxation volume, Å³": -1.4, "atoms around the guest (x y z from it, Å)": "Re 1.27 -2.38 -0.31; Re 2.69 0.09 -0.31; Re -0.24 1.78 2.04; Re -1.66 -0.69 2.04; Re 1.17 2.54 -0.28; Re -1.61 -2.29 -0.28; Re 1.18 -0.68 -2.58; Re -2.94 0.08 -0.30; Re -1.53 2.51 -0.30; Re -1.54 -0.67 -2.50; Re -0.19 1.67 -2.50"}, "the highest saddle, in r²SCAN": {"on a hop in which": "an atom of Re moves 2.6 Å", "that atom's nearest atoms' distances, Å": {"Re": [2.53, 2.53, 2.53, 2.53, 2.98, 2.98, 3.04, 3.04], "Na": [3.22]}, "guest's nearest atoms' distances, Å": {"Re": [2.73, 2.73, 2.75, 2.75, 2.81, 2.81, 2.87, 2.92, 2.92, 2.94, 2.94, 3.22]}, "guest's Bader charge, e": 0.73, "guest's Bader volume, Å³": 6.4, "guest's moment, μB": 0.0, "relaxation volume, Å³": -0.2, "atoms around the guest (x y z from it, Å)": "Re 2.72 0.04 -0.18; Re 1.32 -2.38 -0.18; Re -0.20 1.80 2.07; Re -1.66 -0.73 2.07; Re 1.24 2.52 -0.16; Re -1.56 -2.33 -0.16; Re 1.25 -0.72 -2.48; Re -1.51 2.49 -0.19; Re -2.91 0.06 -0.19; Re -0.12 1.66 -2.43; Re -1.50 -0.73 -2.43; Re 0.61 -0.35 3.14"}, "path": {"about": "Energies here are r²SCAN's with the quicker settings, over form A, which is the lowest with the final ones. These hops can be repeated without end, and each round advances the guest by 1.38 Å along [1 0 0] on average.", "forms": {"A": {"energy, eV": 0.0, "form": "The guest is on a site of Re, 0.37 Å from its centre. Empty site: Re (2.4 Å from the guest)."}, "B": {"energy, eV": 0.21, "form": "The guest is on a site of Re, 0.0 Å from its centre. Empty site: Re (4.5 Å from the guest)."}}, "hops": [{"from": "A", "to": "B", "in which": "an atom of Re moves 2.6 Å", "top, eV": 1.69}, {"from": "B", "to": "A", "in which": "an atom of Re moves 2.6 Å", "top, eV": 1.69}, {"from": "A", "to": "A", "in which": "the guest moves 2.01 Å", "top, eV": 0.31}]}, "run_times": ["r²SCAN relaxation of the perfect supercell, in our DFT code (96 atoms): 49 s on 16 vCPUs (AMD EPYC).", "r²SCAN single points at the full cutoff, on the fine mesh with a search for lower electronic states, and on the coarse mesh, in our DFT code, 2 runs (95 to 96 atoms): 520 to 532 s each on 16 vCPUs (AMD EPYC).", "single points in PBEsol, RPBE, optB86b-vdW, in our DFT code, 2 runs (95 to 96 atoms): 114 to 126 s each on 8 vCPUs (AMD EPYC).", "relaxations of a reference crystal or molecule in each functional, in our DFT code, 4 runs (2 atoms): 7 to 15 s each on 8 vCPUs (AMD EPYC).", "a search for forms and paths with the learned potential PET-OMat-S 1.0, which only proposes structures (95 atoms): 249 s on 8 vCPUs (Intel Xeon).", "a stretch of the search for the lowest path, which is many r²SCAN relaxations and elastic bands, in our DFT code (95 atoms): 114 s on one H100.", "r²SCAN single points at the full cutoff, on the fine mesh with a search for lower electronic states, and on the coarse mesh, in our DFT code, 7 runs (95 to 96 atoms): 33 to 45 s each on one H100.", "single points in PBEsol, RPBE, optB86b-vdW, in our DFT code, 2 runs (95 to 96 atoms): 10 to 39 s each on one H100.", "a search for single sites' forms with the learned potential PET-OMat-S 1.0, which only proposes structures, 2 runs (95 to 96 atoms): 52 to 129 s each on 4 vCPUs (AMD EPYC).", "r²SCAN relaxations of one site, in our DFT code, 2 runs (95 to 96 atoms): 41 to 60 s each on 8 vCPUs (AMD EPYC)."]}